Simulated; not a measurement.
{"formula": "Cs3LaAc2O6", "space_group": "C2/m", "property": "band gap", "method": {"name": "HSE06, without phonons or spin–orbit coupling, but for the values that name the coupling", "program": "dft", "known_error": "In our tests on 150 semiconductors to which it gave 1 to 4 eV, HSE06 missed the measured gap by 0.3 eV on average, and was up to about 1 eV too narrow in ionic ones."}, "notes": ["The change that spin–orbit coupling makes to the gap is from HSE06 made self-consistent with it.", "In our tests on 16 gaps under 4 eV, HSE06 with the coupling was 0.2 eV narrower than measured on average, and it can be 1 eV narrower in an ionic crystal.", "Coordinates of k are in the reciprocal axes of the conventional cell."], "values": {"band_gap_eV": 3.81, "gap_type": "direct", "valence_top_at": "zone-boundary point k = (0, 1, 0)", "conduction_bottom_at": "zone-boundary point k = (0, 1, 0)", "least_direct_gap_eV": 3.81, "band_gap_with_spin_orbit_eV": 3.61, "least_direct_gap_with_spin_orbit_eV": 3.61}, "structure": {"cell": {"a": 6.681, "b": 11.571, "c": 7.281, "beta": 107.8}, "sites": [["Cs", "2a", 0, 0, 0], ["Cs", "4g", 0, 0.3347, 0], ["La", "2d", 0, 0.5, 0.5], ["Ac", "4h", 0, 0.1667, 0.5], ["O", "4i", 0.2324, 0, 0.6739], ["O", "8j", 0.2206, 0.3372, 0.6736]], "relaxed_in": "r²SCAN", "starting_structure": "a calculated one from the Alexandria database"}, "ground_state": {"method": "r²SCAN", "program": "dft", "energy_above_hull_meV_per_atom": 6, "band_gap_eV": 2.89, "band_gap_with_spin_orbit_eV": 2.72, "magnetic_order": "none"}, "run_times": {"this_property": ["HSE06 single point with band energies, 2 runs (12 atoms): 14 s (18 k-points, bands at 1 k-point) and 24 s (36 k-points, bands at 5 k-points) on 16 vCPUs (AMD EPYC).", "HSE06+SOC single point with band energies (12 atoms, 18 k-points, bands at 1 k-point): 6.8 min on 32 vCPUs (Intel Xeon).", "Together these used 3.8 vCPU-hours."]}}